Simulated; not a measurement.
{"formula": "Cs2MgI2Br2", "space_group": "I4/mmm", "property": "effective masses", "method": {"name": "r²SCAN+rVV10 without spin–orbit coupling or phonons, as the bare bands' conductivity masses, averaged over each edge's carriers at 300 K", "program": "The DFT code and BoltzTraP2 26.3.1", "known_error": "In our tests against HSE06 with spin–orbit coupling, r²SCAN's mean masses were 8% off for the electrons of 12 semiconductors and 13% off for the holes of nine, which were mostly too light."}, "notes": ["A carrier's mass is the harmonic mean over directions.", "The distance to the next band is the least at one k-point, among the states within 0.1 eV of the edge.", "Spin–orbit coupling on its heavy atoms can change the masses markedly.", "Values are capped at 50 mₑ. A heavier mass is only rough, and the interpolation's noise can make it far too light.", "Coordinates of k are in the reciprocal axes of the conventional cell.", "The remaining notes are on the crystal's structure and ground state.", "The gap of a halide in r²SCAN+rVV10 is typically 25 to 35% too narrow, by our tests.", "With spin–orbit coupling a gap in r²SCAN+rVV10 is usually too narrow, so it needn't be nearer the real one than the gap without."], "caution": "Some of these results are doubtful; see the notes after them.", "values": {"electron_mass_mₑ": 0.55, "electron_masses_by_direction_mₑ": {"in the ab plane": 0.4, "along c": 2.4}, "electron_density_of_states_mass_mₑ": 0.7, "effective_density_of_conduction_states_at_300_K_per_cm3": 1.5e+19, "conduction_bottom_at": "Γ", "distance_to_the_next_conduction_band_eV": 0.61, "hole_mass_mₑ": 0.97, "hole_masses_by_direction_mₑ": {"in the ab plane": 0.65, "along c": "over 50"}, "hole_density_of_states_mass_mₑ": 2.1, "effective_density_of_valence_states_at_300_K_per_cm3": 7.6e+19, "valence_top_at": "zone-boundary point k = (0.5, 0.5, 0)", "distance_to_the_next_valence_band_eV": 0.22}, "structure": {"cell": {"a": 5.797, "c": 17.522}, "sites": [["Cs", "4e", 0, 0, 0.3534], ["Mg", "2a", 0, 0, 0], ["I", "4c", 0, 0.5, 0], ["Br", "4e", 0, 0, 0.1515]], "relaxed_in": "r²SCAN+rVV10", "starting_structure": "a calculated one from the Alexandria database"}, "ground_state": {"method": "r²SCAN+rVV10", "program": "dft", "energy_above_hull_meV_per_atom": 84, "magnetic_order": "none"}, "notes_on_the_results": {"notes": ["Holes, whose edge lies at the zone-boundary point k = (0.5, 0.5, 0): 0.65 mₑ in the ab plane and over 14000 along c, with a harmonic mean of 0.97. Their density-of-states mass, with all bands and valleys, is 2.09 mₑ. At the edge's own wavevector, the next band lies 0.30 eV lower. Among the states within 0.1 eV of the edge, that vertical distance falls to about 0.22 eV.", "HSE06 puts the valence top at zone-boundary point k = (0.5, 0.5, 0.5), so the holes' masses may differ from these."]}, "run_times": {"this_property": ["r²SCAN+rVV10 single point with band energies, 3 runs (7 atoms, 32 k-points): from 8 s (bands at 1 k-point) to 15 s (bands at 35 k-points) on 4 vCPUs (Intel Xeon), summing to 37 s.", "r²SCAN+rVV10 single point with band energies, 4 runs (7 atoms, 32 k-points): from 10 s (bands at 320 k-points) to 20 s (bands at 146 k-points) on 16 vCPUs (Intel Xeon), summing to 63 s.", "BoltzTraP2, band interpolation and Boltzmann transport (7 atoms, 4 bands, 373 irreducible k-points): 12 s on 4 vCPUs (AMD EPYC).", "Together these used 20 vCPU-minutes."]}}